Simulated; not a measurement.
{"formula": "MgPt5P", "space_group": "P4/mmm", "property": "optical response and colour of a metal", "method": {"name": "r²SCAN", "program": "dft", "known_error": "In our tests on 21 metals, its reflectance near 633 nm missed the measured one by 4 percentage points in the median, but by 19 to 28 in copper, TiN and AuAl₂, and in an earlier test by 38 in VN."}, "notes": ["The spectrum is that of independent particles, without local fields or spin–orbit coupling. The free electrons' damping isn't calculated, but taken as 0.1 eV. The transitions between bands are smeared by 0.1 eV, and their lifetimes, which would smooth peaks and dips, are left out.", "A reflectance is a flat surface's at normal incidence, and the colour is that of its mirror reflection in daylight. They and ε are means over polarisations. The film is free-standing and has that mean ε, and the sunlight is AM1.5G. The sphere is far smaller than the wavelength, and a value for a range is a mean over photon energy.", "The lowest plasmon is taken as the first energy at which ε₁ rises through zero with an ε₂ under 2, or under 5 if that zero is sharp. The strongest peak of energy loss can lie far higher. Over 8 eV ε₁ often grazes zero, so the plasmon can be many eV wide, and another zero could have counted. Its energy hasn't been tested against measurement."], "structure": {"cell": {"a": 3.909, "c": 6.96}, "sites": [["Mg", "1a", 0, 0, 0], ["Pt", "1c", 0.5, 0.5, 0], ["Pt", "4i", 0, 0.5, 0.2921], ["P", "1d", 0.5, 0.5, 0.5]], "relaxed_in": "r²SCAN", "starting_structure": "a calculated one from the Materials Project"}, "values": {"unscreened_plasma_energy_of_free_electrons_eV": 4.45, "polarisation_of_plasmon_and_onset": "none, as they are those of the mean ε", "lowest_plasmon_eV": 18.64, "interband_onset_eV": null, "reflectance_percent": {"450 nm": 62, "550 nm": 61, "633 nm": 61, "650 nm": 61}, "permittivity_at_633_nm": {"ε1": 2.0, "ε2": 33}, "interband_ε2": {"0.5 eV": 20, "0.75 eV": 23, "1 eV": 24, "1.25 eV": 32, "1.5 eV": 39, "2 eV": 32, "3 eV": 16, "5 eV": 6.8}, "colour_CIELAB": {"L*": 83, "a*": 0, "b*": -1, "C*": 1}, "sunlight_absorbed_by_an_opaque_piece_percent": 40, "daylight_through_a_10_nm_film_percent": 14, "width_of_hyperbolic_range_eV": 0.0, "absorption_of_a_small_sphere_in_water_um2_per_um3": {"400 to 700 nm": 11, "700 to 1350 nm": 3.3}, "mean_interband_ε2_from_800_to_2500_nm": 28}, "ground_state": {"method": "r²SCAN", "program": "dft", "energy_above_hull_meV_per_atom": 0, "magnetic_order": "none"}, "notes_on_the_results": {"notes": ["The free electrons' plasma energy is 4.45 eV (4.4 across c and 4.5 along c). The mean ε₁ first rises through zero at 0.74 eV, but with an ε₂ of 28 that is too damped to count as a plasmon. The lowest zero that is sharp, or has little loss, is the plasmon at 18.64 eV.", "Up to 8 eV, the mean ε₂ of the transitions between bands has a local peak of 40 at 1.5 eV. It is already over 1 at 0.3 eV, the lowest energy that is looked at, so no onset is given. A clear window, in which it stays under 1 just above the plasmon, is looked for only where the plasmon lies under 5 eV.", "At 633 nm, by axis, ε is 6.1 + 32i across c and −6.3 + 34i along c. Depending on the polarisation, it reflects 58% across c and 65% along c, a contrast of 7 points.", "The absorption of a small sphere of it in water has no strong, clear peak between 0.5 and 5 eV, but rises to 68 μm² per μm³ by 5 eV. The sphere's plasmon needs ε₁ near −3.5 and a small ε₂.", "From 5.47 eV to 6.56 eV, ε₁ is negative for one polarisation and positive for another, and that is the widest of several such stretches. But to count as hyperbolic it has to be larger in size than ε₂ in both, and no such range is 0.05 eV wide. Within that stretch it comes nearest at 5.84 eV, where ε is −0.84 + 6.3i across c and 1.1 + 6.0i along c."]}, "run_times": {"this_property": ["r²SCAN single point with independent-particle optics (7 atoms, 576 k-points, 58 empty bands): 5.7 min on 4 vCPUs (AMD EPYC)."]}}